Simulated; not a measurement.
{"formula": "CuAgIn", "space_group": "Ima2", "property": "relaxed structure and formation energy", "method": {"name": "r²SCAN", "program": "dft", "known_error": "On alloys and other crystals with few anions or none in our tests, it missed measured formation enthalpies by 0.05 eV per atom and volumes by 1.5% on average. Its competing phases and elements may have used any of our builds. Put on one zero, their energies agreed within 0.13 meV per atom in nine of ten, but about one magnetic run in fifty ended in another state."}, "notes": ["The hull is built from a list of measured and predicted phases of these elements, in the same method. Most of those were relaxed by a learned potential and then loosely by DFT, which in a few left the potential's cell as it was.", "In our tests the cohesive energies of 22 transition metals missed by 0.4 eV per atom on average, and a compound carries its elements' errors in proportion.", "The states at the Fermi level are averaged over about 0.1 eV.", "The formation energy is relative to fcc Cu, fcc Ag and tetragonal In.", "Our list of phases has no other structure of this formula, so none was compared."], "structure": {"cell": {"a": 5.201, "b": 5.569, "c": 7.123}, "sites": [["Cu", "4a", 0, 0, 0], ["Ag", "4b", 0.25, 0.1318, 0.3277], ["In", "4b", 0.25, 0.645, 0.1812]], "relaxed_in": "r²SCAN", "before_relaxation": {"source": "a calculated one from the Alexandria database", "space_group": "Cc", "cell": {"a": 8.733, "b": 5.8, "c": 5.214, "beta": 125.33}, "sites": [["Cu", "4a", 0, 0.0037, 0], ["Ag", "4a", 0.1684, 0.3651, 0.4216], ["In", "4a", 0.3197, 0.151, 0.0636]]}}, "values": {"formation_energy_eV_per_atom": 0.015, "energy_above_hull_meV_per_atom": 67, "cohesive_energy_eV_per_atom": 3.04, "band_gap_eV": 0.0, "states_at_fermi_level_per_eV_per_atom": 0.19, "unenhanced_sommerfeld_coefficient_mJ_per_K2_per_mol_of_atoms": 0.46, "density_g_per_cm3": 9.22, "volume_Å3_per_atom": 17.19, "magnetic_order": "none", "dimensions_of_bonding": 3, "is_polar": true, "nearest_neighbours_Å": {"Cu–Cu": 2.6, "Cu–In": 2.7, "Cu–Ag": 2.72}, "neighbours": {"Cu": "2 Cu at 2.60 Å, 4 In (2 at 2.70 and 2 at 2.74 Å) and 4 Ag (2 at 2.72 and 2 at 2.77 Å)", "Ag": "4 Cu (2 at 2.72 and 2 at 2.77 Å), 5 In at 2.90 to 3.07 Å and 2 Ag at 2.99 Å", "In": "4 Cu (2 at 2.70 and 2 at 2.74 Å), 5 Ag at 2.90 to 3.07 Å and 2 In at 3.06 Å"}, "lowest_mixture_of_other_formulas": [{"formula": "Cu10In7", "space_group": "C2/m", "share_of_atoms": 0.497, "formation_energy_eV_per_atom": -0.051, "structure_is_from": "the Materials Project"}, {"formula": "Ag3In", "space_group": "Pmmn", "share_of_atoms": 0.444, "formation_energy_eV_per_atom": -0.054, "structure_is_by_analogy": true}, {"formula": "Cu7In3", "space_group": "P-1", "share_of_atoms": 0.059, "formation_energy_eV_per_atom": -0.038, "structure_is_from": "the Materials Project"}], "energy_above_that_mixture_meV_per_atom": 67}, "notes_on_the_results": {"notes": ["DFT reaches this structure both by itself and after a learned potential has taken the relaxation's first steps. No distortion of lower symmetry was looked for, except any that an order of spins or orbitals brings, so the crystal may be unstable against one.", "The crystal's relaxation began in space group Cc with 6 atoms in the primitive cell, and ended within 0.03 Å of the higher symmetry of space group Ima2.", "No lower state came from starting with parallel spins."]}, "run_times": {"relaxation_and_ground_state": ["The learned potential PET-MAD, first guess at the structure, which DFT may not use (6 atoms): 22 s on 4 vCPUs (Intel Xeon).", "r²SCAN single point, 5 runs (6 atoms): from 13 s (320 k-points, light settings) to 25 s (320 k-points, spin-polarised, light settings) on 4 vCPUs (AMD EPYC), summing to 94 s.", "r²SCAN relaxation, 3 runs (6 atoms): from 17 s (7×7×7 k-mesh, 9 steps) to 32 s (392 k-points, 11 steps) on 16 vCPUs (AMD EPYC), summing to 78 s.", "r²SCAN relaxation (6 atoms, 5×5×5 k-mesh, 4 steps): 14 s on 4 vCPUs (AMD EPYC).", "r²SCAN single point with band energies (6 atoms, 400 k-points, bands at 578 k-points): 22 s on 16 vCPUs (AMD EPYC).", "Together these used 35 vCPU-minutes."]}}